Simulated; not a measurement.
{"formula": "K2Hf2O5", "space_group": "Pnna", "property": "large polarons", "method": {"name": "r²SCAN, by Fröhlich's model and Feynman's solution of it, from the band masses, the Born charges and the vibrations at Γ", "program": "dft", "known_error": "In our tests on six simple semiconductors and halides, the electrons' coupling lay within 20% of the value that follows from measurements in five (listed by Devreese, arXiv:cond-mat/0004497) and was half of it in CuCl (whose measured phonon we took from memory), and holes, edges of d or f bands and compounds of Pb, Bi or Po weren't tested."}, "notes": ["Spin–orbit coupling is left out. Where an edge is made of the levels of Hf, other than s levels, it can change that carrier's mass severalfold, and the other values change with the mass.", "Masses are in electron masses, at the polar phonons' energy from each band edge, and α is the Fröhlich coupling. The model leaves out short-range forces, which can trap a carrier whatever its α.", "Here k is in the reciprocal vectors of the cell that is given.", "The remaining notes are on the crystal's structure and ground state.", "The gap in r²SCAN is typically 20 to 30% too narrow, by our tests."], "structure": {"cell": {"a": 5.812, "b": 10.7, "c": 8.692}, "sites": [["K", "8e", 0.0678, 0.1668, 0.0751], ["Hf", "8e", 0.0324, 0.0763, 0.6598], ["O", "4c", 0.25, 0, 0.2456], ["O", "4c", 0.25, 0, 0.8245], ["O", "4d", 0.4932, 0.25, 0.25], ["O", "8e", 0.1276, 0.6066, 0.9493]], "relaxed_in": "r²SCAN", "starting_structure": "a calculated one from the Materials Project"}, "values": {"electron_frohlich_coupling": 4.57, "electron_polaron_binding_meV": 281, "electron_polaron_mass_m_e": 5.2, "hole_frohlich_coupling": null, "hole_polaron_binding_meV": null, "hole_polaron_mass_m_e": null, "mean_longitudinal_polar_phonon_meV": 57}, "ground_state": {"method": "r²SCAN", "program": "dft", "energy_above_hull_meV_per_atom": 5, "magnetic_order": "none"}, "notes_on_the_results": {"notes": ["ε∞ is 3.45 and ε₀ is 16.8, and 1/ε∞ − 1/ε₀, as a mean over directions, is 0.229. The longitudinal polar modes that screen most lie between 25 and 94 meV. One mean stands for them only roughly.", "Electrons, at the zone-boundary point k = (0, 0, 0.5): the conductivity mass is 1.5, and α uses ⟨√m⟩² = 1.5, over 2 bands. Summed over the polar modes, α is 4.57, and with a mean phonon of 57 meV the length √(ħ/2mω) is 6.7 Å. The polaron is bound by 281 meV, and its mass is 5.2. The bands' mixing, which is left out, would make the polaron heavier. By direction and band, the masses run from about 0.81 to 3.1 or more, so one mass stands for them only roughly. The band is no ellipsoid, and by a rough estimate its warping could change the polaron's mass by a tenth to a fifth.", "Holes, at a point near k = (0, 0, 0.22): by our interpolation, one of their bands is flat, or curves the other way, in some direction, so no mass is given, and the model isn't applied.", "Each band within 0.12 eV of an edge is calculated out to 0.4 Å⁻¹ from it, and interpolated smoothly between the calculated directions. The conductivity mass is from the carriers' mean squared speed in those bands, by Boltzmann's weights. Their kT is set to two fifths of the phonons' energy, so that a parabolic band's current would be carried at that energy.", "For the coupling and the range of masses, a band is taken as a parabola in each direction, which understates α and the polaron's mass where it flattens further out. Where it doesn't reach the phonons' energy, the parabola is fitted where it comes nearest to that, and is rough. In the coupling, a split-off band counts by its Boltzmann factor at 300 K, or is left out if it's over 0.04 eV away and flat in some direction. A polaron's mass is the conductivity mass times the factor that Feynman's whole solution gives for the ellipsoid that best fits its band."]}, "run_times": {"this_property": ["r²SCAN DFPT Γ-point phonons, permittivity and Born charges with their ground state (36 atoms, 24 k-points, further k-points of its own for the field's response): 3.0 min on 16 vCPUs (Intel Xeon).", "r²SCAN single point with band energies, 4 runs (36 atoms, 24 k-points): from 8 s (bands at 7 k-points) to 67 s (bands at 106 k-points) on 16 vCPUs, summing to 2.4 min.", "r²SCAN single point with band energies (36 atoms, 24 k-points, bands at 1 k-point): 22 s on 4 vCPUs (Intel Xeon 6975P-C).", "Together these used 88 vCPU-minutes."]}}